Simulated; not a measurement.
{"formula": "K2TeCl6", "space_group": "P2_1/c", "property": "dielectric response", "method": {"name": "r²SCAN perturbation theory for the field, and r²SCAN+rVV10 finite displacements for the vibrations, at 0 K", "program": "dft", "known_error": "In our tests against measurements, in r²SCAN, electronic permittivities of main-group and closed-shell compounds were typically 4% too high (65 crystals), and static ones under 20 were 4% off (85, mostly measured at room temperature)."}, "notes": ["The indices and the reflectance, at normal incidence, hold well below the gap and above the vibrations, and the polarisability is by Clausius and Mossotti's relation. A single permittivity is a mean over directions, and the single index and the reflectance follow from the mean electronic permittivity. The principal indices are listed lowest first, and the birefringence is their spread.", "Tensors have x along a and y in the plane of a and b, and a Born tensor is that of the atom at its site's listed position, with a row for each direction of the field. An element's sites are numbered in the structure's order.", "The listed frequencies are harmonic, at Γ and transverse, with each degenerate set given once. Stability away from Γ wasn't calculated.", "The values leave out spin–orbit coupling.", "The remaining notes are on the crystal's structure and ground state.", "The gap of a halide in r²SCAN+rVV10 is typically 25 to 35% too narrow, by our tests.", "With spin–orbit coupling a gap in r²SCAN+rVV10 is usually too narrow, so it needn't be nearer the real one than the gap without."], "values": {"static_permittivity": 6.74, "electronic_permittivity": 3.23, "ionic_permittivity": 3.52, "refractive_index": 1.8, "principal_refractive_indices": [1.794, 1.795, 1.801], "birefringence": 0.007, "reflectance_below_the_gap": 0.081, "electronic_polarisability_Å3_per_formula_unit": 26.0, "static_permittivity_tensor": [[6.94, 0, -0.01], [0, 6.6, 0], [-0.01, 0, 6.7]], "electronic_permittivity_tensor": [[3.23, 0, 0.01], [0, 3.22, 0], [0.01, 0, 3.23]], "born_charges_e": [{"site": "K", "mean": 1.2, "tensor": [[1.2, -0.06, 0.08], [-0.09, 1.18, -0.08], [-0.03, -0.14, 1.21]]}, {"site": "Te", "mean": 4.51, "tensor": [[4.51, -0.1, 0.14], [0.04, 4.5, 0], [-0.01, 0.03, 4.53]]}, {"site": "Cl1", "mean": -1.14, "tensor": [[-0.65, 0.01, 0.33], [-0.04, -0.51, -0.06], [0.41, -0.1, -2.25]]}, {"site": "Cl2", "mean": -1.17, "tensor": [[-1.03, 0.87, -0.23], [0.72, -1.88, 0.29], [-0.15, 0.2, -0.61]]}, {"site": "Cl3", "mean": -1.14, "tensor": [[-1.77, -0.74, -0.25], [-0.8, -1.05, -0.2], [-0.22, -0.14, -0.62]]}], "infrared_active_frequencies_cm-1": [37, 46, 64, 70, 80, 82, 87, 93, 100, 101, 104, 106, 114, 115, 120, 123, 125, 133, 136, 141, 146, 231, 236, 242, 243, 245, 260], "permittivity_that_each_adds": [0.02, 0.04, 0.01, 0.05, 0.06, 0.0, 0.52, 0.37, 0.22, 0.04, 0.05, 0.0, 0.01, 0.01, 0.08, 0.02, 0.0, 0.06, 0.01, 0.13, 0.17, 0.53, 0.55, 0.43, 0.0, 0.12, 0.0], "other_optical_frequencies_cm-1": [50, 57, 59, 66, 70, 79, 87, 92, 94, 96, 114, 122, 140, 140, 145, 146, 152, 160, 238, 240, 240, 255, 279, 284], "highest_polar_longitudinal_frequency_cm-1": 299}, "measured": ["Measured on K2TeCl6 (phase not stated): highest zone-centre phonon 301 cm⁻¹ (Raman-active A1g Te-Cl stretch, IR and Raman)."], "structure": {"cell": {"a": 6.997, "b": 7.328, "c": 12.099, "beta": 124.46}, "sites": [["K", "4e", 0.2713, 0.0683, 0.7505], ["Te", "2a", 0, 0, 0], ["Cl", "4e", 0.1769, 0.0079, 0.2507], ["Cl", "4e", 0.229, 0.7095, 0.0335], ["Cl", "4e", 0.3353, 0.1957, 0.0387]], "relaxed_in": "r²SCAN+rVV10", "starting_structure": "a calculated one from the Materials Cloud three-dimensional crystals database, as copied in the data set Massive Atomic Diversity"}, "ground_state": {"method": "r²SCAN+rVV10", "program": "dft", "energy_above_hull_meV_per_atom": 0, "magnetic_order": "none"}, "notes_on_the_results": {"notes": ["Of the 3.52 that the ions add to the mean permittivity, 0.55 comes from the vibration at 236 cm⁻¹ (kinetic energy 55% Cl and 44% Te), 0.53 from that at 231 cm⁻¹ (55% Cl and 45% Te) and 0.52 from that at 87 cm⁻¹ (65% K, 19% Cl and 15% Te). The polar vibrations' mean frequency, weighted by what each adds and taken over inverse squares, is 126 cm⁻¹. That leaves out those under 70 cm⁻¹, which together add only 0.08.", "The lowest optical vibration's kinetic energy is 44% Cl, 35% Te and 21% K, and the highest one's 100% Cl.", "The structure's symmetry forbids piezoelectricity."]}, "run_times": {"this_property": ["r²SCAN+rVV10 finite-difference Γ-point phonons with their ground state (18 atoms, 24 k-points): 1.8 min on 16 vCPUs (AMD EPYC).", "r²SCAN DFPT permittivity and Born charges with their ground state (18 atoms, 24 k-points, further k-points of its own for the field's response): 19 s on 16 vCPUs (AMD EPYC).", "Together these used 34 vCPU-minutes."]}}